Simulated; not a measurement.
{"formula": "RuSi4P4", "space_group": "P1", "property": "effective masses", "method": {"name": "r²SCAN without spin–orbit coupling or phonons, as the bare bands' conductivity masses, averaged over each edge's carriers at 300 K", "program": "The DFT code and BoltzTraP2 26.3.1", "known_error": "We have no test on the edges of a gap that may lie between d levels, whose masses depend strongly on the functional."}, "notes": ["A carrier's mass is the harmonic mean over directions.", "The distance to the next band is the least at one k-point, among the states within 0.1 eV of the edge.", "Coordinates of k are in the reciprocal axes of the conventional cell.", "The remaining notes are on the crystal's structure and ground state.", "The gap in r²SCAN is typically 20 to 30% too narrow, by our tests."], "values": {"electron_mass_mₑ": 0.44, "electron_masses_by_direction_mₑ": {"at 31° from c": 0.23, "at 43° from the normal to the ab plane": 0.46, "at 26° from the normal to the ac plane": 2.9}, "electron_density_of_states_mass_mₑ": 0.96, "effective_density_of_conduction_states_at_300_K_per_cm3": 2.4e+19, "conduction_bottom_at": "near k = (0.09, 0.37, 0.5)", "distance_to_the_next_conduction_band_eV": 0.16, "hole_mass_mₑ": 1.2, "hole_masses_by_direction_mₑ": {"at 44° from c": 0.79, "at 42° from b": 1.4, "at 19° from the normal to the bc plane": 2.1}, "hole_density_of_states_mass_mₑ": 1.4, "effective_density_of_valence_states_at_300_K_per_cm3": 4.2e+19, "valence_top_at": "Γ", "distance_to_the_next_valence_band_eV": 0.19}, "structure": {"cell": {"a": 4.952, "b": 5.652, "c": 6.18, "alpha": 85.5, "beta": 68.25, "gamma": 70.65}, "sites": [["Ru", "1a", 0, 0, 0], ["Si", "1a", 0.2373, 0.3456, 0.4334], ["Si", "1a", 0.3598, 0.5967, 0.8813], ["Si", "1a", 0.6712, 0.777, 0.2267], ["Si", "1a", 0.8451, 0.974, 0.6901], ["P", "1a", 0.1609, 0.0181, 0.3198], ["P", "1a", 0.3424, 0.2296, 0.7593], ["P", "1a", 0.6209, 0.4132, 0.1237], ["P", "1a", 0.7676, 0.6446, 0.5643]], "relaxed_in": "r²SCAN", "starting_structure": "a calculated one from the Materials Project"}, "ground_state": {"method": "r²SCAN", "program": "dft", "energy_above_hull_meV_per_atom": 0, "magnetic_order": "none"}, "run_times": {"this_property": ["r²SCAN single point with band energies, 5 runs (9 atoms, 75 k-points): from 7 s (bands at 294 k-points) to 15 s (bands at 254 k-points) on 16 vCPUs, summing to 54 s.", "r²SCAN single point with band energies (9 atoms, 75 k-points, bands at 1 k-point): 5 s on 4 vCPUs (AMD EPYC).", "BoltzTraP2, band interpolation and Boltzmann transport (9 atoms, 4 bands, 726 irreducible k-points): 13 s on 4 vCPUs (Intel Xeon).", "Together these used 16 vCPU-minutes."]}}